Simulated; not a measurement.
{"formula": "K2Ir(NH3)Cl5", "space_group": "Pnma", "property": "orbital make-up of the electronic states", "method": {"name": "r²SCAN, with Löwdin's projections of the states", "program": "our DFT code", "known_error": "In our tests on 61 crystals, our DFT code and VASP agreed within 0.05 eV on a centre and 1 point on a share nine times in ten, but another choice of orbitals often changes a share by 10 to 60% of itself, and typically moves a centre by 0.1 eV, or by 0.3 for an early metal's d and 0.7 for a metal's p."}, "notes": ["Our DFT code projects the states on free atoms' orbitals, made orthogonal by Löwdin's method, and our own script averages over energy, so counts and shares are approximate.", "A shell's centre is the mean energy of the middle 80% of its filled states, over all its element's atoms, and its marks are the means around their 10% and 90% points. Its count includes its share of the bonds, so a formally empty shell has one too.", "What a shell has below the lowest energy that is counted, as in the 2s bands of N, O and F, is left out, so its count can be short.", "Energies are from the valence-band top, and states are counted down to −12 eV, or −17 for K 3p. A shell may have gaps between its marks, so its centre is a mean and needn't be a level. Weight in a distant band can pull a mark far out, and the centre too.", "The shares of the highest filled and the lowest empty state are means over any states that are degenerate with them. Those within 0.3 eV can differ, since a flatter band nearby can outweigh that state.", "The rest of the states lies in shells that aren't named, such as most elements' outer s, or in no orbital, as between the atoms. Most metals' empty p shells aren't projected on, so their neighbours' counts and shares take in part of that weight.", "These states are calculated without spin–orbit coupling, which would split Ir 5d.", "The remaining notes are on the crystal's structure and ground state.", "In our tests on compounds of Rh, Ir, Pd, Pt or Au with oxygen or a halogen, the gap in r²SCAN was typically 30 to 50% narrower than HSE06's, which may itself be too wide.", "With spin–orbit coupling a gap in r²SCAN is usually too narrow, so it needn't be nearer the real one than the gap without."], "caution": "The crystal's structure or ground state is in some doubt; see the notes after the results.", "values": {"filled_shells": {"K 3p": {"electrons_per_atom": 6.0, "centre_eV": -12.96, "lower_mark_eV": -13.0, "upper_mark_eV": -12.9}, "Ir 5d": {"electrons_per_atom": 7.4, "centre_eV": -1.98, "lower_mark_eV": -5.2, "upper_mark_eV": -0.1}, "N 2p": {"electrons_per_atom": 4.2, "centre_eV": -7.29, "lower_mark_eV": -8.3, "upper_mark_eV": -4.0}, "H 1s": {"electrons_per_atom": 0.4, "centre_eV": -8.05, "lower_mark_eV": -8.3, "upper_mark_eV": -4.7}, "Cl 3p": {"electrons_per_atom": 5.5, "centre_eV": -2.92, "lower_mark_eV": -4.6, "upper_mark_eV": -1.5}}, "shares_within_0.3_eV_of_the_valence_band_top_percent": {"Ir 5d": 66, "Cl 3p": 31, "the rest": 2}, "shares_within_0.3_eV_of_the_conduction_band_bottom_percent": {"Ir 5d": 53, "Cl 3p": 34, "H 1s": 1, "N 2p": 1, "the rest": 11}, "shares_of_the_highest_filled_state_percent": {"Ir 5d": 65, "Cl 3p": 34, "the rest": 1}, "shares_of_the_lowest_empty_state_percent": {"Ir 5d": 54, "Cl 3p": 31, "H 1s": 2, "N 2p": 1, "the rest": 12}}, "structure": {"cell": {"a": 13.567, "b": 9.783, "c": 7.27}, "sites": [["K", "8d", 0.1563, -0.0016, 0.119], ["Ir", "4c", 0.3889, 0.25, 0.1923], ["N", "4c", 0.0098, 0.25, 0.4753], ["H", "4c", 0.0745, 0.25, 0.4037], ["H", "8d", 0.0121, 0.1656, 0.5576], ["Cl", "4c", 0.2458, 0.25, 0.3847], ["Cl", "4c", 0.2906, 0.25, 0.9235], ["Cl", "4c", 0.4932, 0.25, 0.4542], ["Cl", "8d", 0.1089, 0.5092, 0.6919]], "relaxed_in": "r²SCAN", "starting_structure": "a calculated one from the Materials Project"}, "ground_state": {"method": "r²SCAN", "program": "our DFT code", "energy_above_hull_meV_per_atom": 0, "magnetic_order": "none"}, "notes_on_the_results": {"notes": ["The highest energy at which K 3p holds most of the states is −12.86 eV, and the next band begins 4.55 eV above that.", "The remaining notes are on the crystal's structure and ground state.", "The ground state's band edges weren't searched for again with spin–orbit coupling, so its gap with that may be too wide."]}, "run_times": {"this_property": ["Our DFT code, r²SCAN single point with density of states (48 atoms, 36 k-points, 192-point k-mesh for the density of states): 1.9 min on 16 vCPUs (AMD EPYC)."]}}